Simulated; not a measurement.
{"material": "amorphous SiO₂/largely crystalline HfO₂ with an oxide layer of 50% Gd and 50% Ta", "family": "dipole layers between amorphous silica and largely crystalline hafnia", "design": {"dopant": "Gd", "codopant": "Ta", "share": 50}, "added_cations_1e14_per_cm2": {"Gd": 3.63, "Ta": 3.63}, "method": "Learned potentials made this structure. NEP89 quenched the two films, and PET-MAD relaxed them, and then, with every mass set to 25 u, melted the middle of the stack at 5000 K, held it at 3200 K for 4.5 ps, cooled it to 1400 K in 9 ps and then to 100 K, and relaxed it. r²SCAN in VASP at 420 eV (PAW, Γ point, dipole correction) then relaxed it for up to 12 steps, towards 0.12 eV/Å. Atoms tagged 0 stayed where the potentials put them, and those tagged 2 moved as one body. A threshold shift is the vacuum step of a blank, which is the same stack with a layer of HfO₂, less this stack's. The learned potential is poor for open 4f shells, so it melted Y in place of Gd, and only the DFT relaxation tells the two apart. There Gd is trivalent, with its 4f electrons held in the core, so their levels are left out of the gap. Our DFT code has no PAW file of Eu, Gd or Yb with 4f in the core, so VASP calculated these cells. The undoped ones are our DFT code's.", "check_against_measurements": "This method missed its check: for six elements, differences between mean shifts were 0.32 V off, where 0.25 was allowed and predicting no change gives 0.44. That supports a large change's direction, and not its size. The other quantities are unchecked. Measured with Gd alone, in other stacks: about −0.35 V from a cap of unknown dose, though +0.11 V without the gate's silicon overlayer (Caraveo-Frescas et al., Applied Physics Letters, 2012).", "limits": "There is no silicon channel, gate metal or fixed charge, and the layer was put at the interface by hand. The potentials have no explicit long-range electrostatics. PET-MAD's energies favour large dipoles more than r²SCAN's do, so it probably exaggerates differences between layers. The slab's free faces can set its gap. The melt's height is fixed by an assumed volume for each oxide, which the added thickness mostly repeats.", "note": "This is one small glass. Its step scatters from glass to glass by 0.6 to 1.2 V, depending on the layer, so only the mean of many is a prediction. A state's shares are of its weight inside VASP's PAW spheres, and another division would give other shares.", "zero_of_the_shifts": "The blank only adds HfO₂ to HfO₂, which should shift nothing, yet its vacuum step lies 0.26 ± 0.05 V from that of the stack with no layer, for an unknown cause. So the zero of these shifts is unsure by about that much, and those from the blank were mostly more negative than the measured ones. This layer's mean shift is negative from the blank and positive from the stack with no layer, so the calculation doesn't show which way it moves a threshold.", "threshold_shift_of_all_cells_V": {"mean": -0.164, "standard_error": 0.07, "cells": 128, "mean_from_the_stack_with_no_layer": 0.1}, "r2SCAN": {"vacuum_step_hafnia_less_silica_eV": -0.765, "slab_gap_eV": 3.646, "highest_filled_state_shares": {"O": 0.92, "Si": 0.0, "Hf": 0.08, "Ta": 0.0, "Gd": 0.01}, "lowest_empty_state_shares": {"O": 0.16, "Si": 0.0, "Hf": 0.09, "Ta": 0.68, "Gd": 0.07}, "threshold_shift_V": -0.911, "largest_force_left_eV_per_angstrom": 0.201, "dopants": {"Gd": {"effective_coordination_number": 5.83, "oxygen_bond_angstrom": 2.319, "share_of_its_oxygens_on_Si": 0.25, "share_of_its_oxygens_on_Hf": 0.55}, "Ta": {"effective_coordination_number": 4.55, "oxygen_bond_angstrom": 1.908, "share_of_its_oxygens_on_Si": 0.22, "share_of_its_oxygens_on_Hf": 0.44}}, "Si_O_Si_bridges": 43, "oxygens_on_one_Si": 10, "O_O_bonds": 0}, "structure_from_the_learned_potentials": {"cell_angstrom": [10.5, 10.5, 29.0], "elements": "O O O O Si O O Si Si Si O O Si O O O O Si Si O O O O O Si Si O Si O O O O O Si Si Si O Si Si Si Si O O O O O O Si O O O O O O O O O O Si Si Si O O Si O O Si O O O Si O O O Hf O O Hf O O O Hf O O Hf O Hf Hf O O O O Hf Hf Hf O O O Hf Hf O O O O O O O Hf Hf Hf Hf O O Hf Hf O O O O Hf O O Hf Hf O Hf O Hf O O O Hf O O O O O O Hf O O O O O O Ta O O O O Gd O O O Ta O O Gd Gd Ta O O O Gd O Ta O O", "tags": "010010111110011101101110100110101000000001110010011010100001000001101110212112121222212221121112211222222211111112221111121121121212121222221211111111111111111111111111", "positions_angstrom": [[6.782, 2.084, 7.252], [0.26, 9.088, 12.903], [2.41, 1.189, 8.05], [6.141, 0.869, 5.013], [0.63, 9.143, 14.517], [6.708, 7.78, 6.281], [0.446, 3.479, 15.629], [0.002, 2.216, 10.551], [10.19, 5.013, 9.536], [9.27, 9.017, 12.172], [6.927, 7.451, 10.288], [4.824, 8.987, 5.134], [7.979, 6.825, 6.699], [5.404, 4.311, 12.494], [4.907, 6.317, 9.02], [0.874, 5.299, 10.659], [10.348, 5.186, 7.935], [2.397, 0.481, 9.51], [8.433, 7.457, 9.676], [9.706, 1.882, 7.655], [1.38, 1.443, 10.291], [3.355, 3.417, 14.817], [9.016, 5.994, 10.044], [5.014, 4.557, 7.45], [5.085, 10.224, 10.538], [10.426, 5.354, 6.319], [1.465, 5.712, 5.867], [1.166, 4.501, 12.064], [2.036, 9.431, 9.144], [2.702, 5.34, 8.145], [9.874, 3.452, 9.72], [10.083, 3.88, 5.763], [0.447, 3.02, 11.95], [9.359, 0.531, 8.489], [7.016, 2.098, 5.64], [4.957, 0.007, 5.741], [5.346, 5.989, 5.191], [6.513, 0.741, 8.11], [1.21, 9.049, 7.773], [5.143, 7.518, 5.801], [9.977, 2.309, 6.109], [4.787, 8.788, 9.786], [8.617, 1.78, 14.617], [0.738, 5.158, 13.51], [9.336, 6.486, 5.824], [7.905, 10.429, 8.128], [3.672, 0.512, 10.474], [2.366, 6.455, 7.018], [0.948, 1.643, 5.774], [5.584, 9.761, 11.986], [6.055, 0.739, 9.668], [7.331, 5.355, 6.888], [8.397, 7.856, 12.898], [8.602, 1.874, 5.3], [4.159, 4.144, 10.167], [1.222, 7.476, 7.563], [6.362, 3.542, 5.24], [3.753, 7.246, 6.664], [2.174, 0.802, 6.454], [5.315, 7.326, 10.16], [5.979, 4.816, 6.169], [10.334, 9.829, 8.048], [5.356, 10.391, 7.339], [4.13, 4.898, 8.766], [1.809, 9.721, 6.426], [2.206, 8.905, 14.849], [4.234, 4.942, 11.617], [3.577, 0.885, 5.633], [9.455, 1.02, 10.07], [4.671, 6.562, 11.514], [7.726, 0.742, 13.75], [8.545, 7.534, 8.019], [7.522, 5.482, 22.161], [0.704, 1.429, 17.986], [2.27, 6.601, 22.457], [5.645, 6.712, 20.39], [0.987, 9.063, 17.712], [9.272, 1.35, 22.458], [9.28, 6.907, 20.389], [7.52, 8.008, 21.968], [3.295, 7.032, 17.973], [4.02, 4.017, 23.557], [4.012, 2.761, 21.974], [5.77, 7.974, 23.92], [2.27, 1.352, 22.459], [7.622, 4.084, 19.394], [5.772, 6.6, 22.452], [4.019, 9.266, 23.555], [2.273, 5.167, 23.987], [6.759, 1.759, 12.906], [2.274, 6.666, 20.292], [0.517, 8.008, 21.971], [7.548, 8.322, 19.766], [3.931, 7.974, 19.746], [3.93, 2.487, 19.867], [5.773, 5.166, 23.981], [0.518, 2.758, 21.976], [5.588, 8.59, 18.811], [2.251, 0.128, 18.303], [5.771, 1.35, 22.457], [9.271, 2.722, 23.929], [2.268, 7.974, 23.927], [5.77, 10.414, 23.984], [2.271, 10.416, 23.985], [4.02, 0.235, 22.165], [7.52, 2.758, 21.973], [8.839, 3.093, 17.517], [9.806, 1.901, 16.245], [7.512, 1.783, 19.108], [0.575, 2.436, 19.823], [6.113, 5.267, 19.138], [6.954, 6.519, 14.509], [9.325, 8.895, 18.946], [0.52, 9.263, 23.556], [7.521, 9.262, 23.554], [9.271, 10.413, 23.985], [6.855, 10.206, 14.668], [3.583, 1.679, 18.049], [4.537, 4.127, 18.91], [0.468, 7.923, 19.656], [10.18, 8.004, 15.246], [7.521, 0.233, 22.167], [9.607, 9.238, 16.922], [9.096, 5.008, 18.207], [9.27, 7.971, 23.923], [2.015, 5.251, 18.764], [2.236, 1.25, 20.258], [7.522, 4.016, 23.554], [5.787, 1.789, 20.298], [9.27, 5.165, 23.983], [2.304, 3.765, 20.062], [0.521, 4.014, 23.56], [2.394, 9.224, 19.792], [5.77, 2.725, 23.925], [2.555, 4.369, 17.064], [0.521, 0.231, 22.166], [0.523, 5.48, 22.167], [2.269, 2.725, 23.93], [9.273, 6.599, 22.454], [4.012, 8.01, 21.971], [9.298, 1.628, 20.252], [4.02, 5.484, 22.166], [0.209, 4.185, 18.994], [0.371, 6.452, 18.28], [8.625, 5.719, 16.296], [6.938, 6.677, 16.352], [0.119, 10.456, 15.389], [7.577, 6.59, 18.455], [5.693, 5.459, 17.123], [8.55, 10.41, 12.599], [6.275, 8.454, 13.497], [2.794, 4.627, 12.254], [9.248, 8.611, 10.562], [6.28, 3.587, 15.239], [6.786, 3.541, 13.512], [3.653, 9.665, 17.129], [8.635, 0.441, 17.144], [9.234, 6.155, 14.095], [4.675, 3.272, 16.701], [1.974, 4.497, 15.219], [6.228, 1.782, 17.54], [8.341, 4.434, 13.172], [5.073, 7.922, 15.63], [6.153, 10.13, 17.166], [7.636, 8.437, 16.679], [3.283, 7.956, 16.2], [2.522, 6.358, 15.422], [7.254, 10.278, 19.281]]}, "structure_after_r2SCAN": {"cell_angstrom": [10.5, 10.5, 29.0], "elements": "O O O O Si O O Si Si Si O O Si O O O O Si Si O O O O O Si Si O Si O O O O O Si Si Si O Si Si Si Si O O O O O O Si O O O O O O O O O O Si Si Si O O Si O O Si O O O Si O O O Hf O O Hf O O O Hf O O Hf O Hf Hf O O O O Hf Hf Hf O O O Hf Hf O O O O O O O Hf Hf Hf Hf O O Hf Hf O O O O Hf O O Hf Hf O Hf O Hf O O O Hf O O O O O O Hf O O O O O O Ta O O O O Gd O O O Ta O O Gd Gd Ta O O O Gd O Ta O O", "tags": "010010111110011101101110100110101000000001110010011010100001000001101110212112121222212221121112211222222211111112221111121121121212121222221211111111111111111111111111", "positions_angstrom": [[6.782, 2.084, 7.252], [-0.005, 8.865, 12.954], [2.41, 1.189, 8.05], [6.141, 0.869, 5.013], [0.233, 8.886, 14.579], [6.708, 7.78, 6.281], [-0.069, 3.198, 15.335], [-0.026, 2.188, 10.526], [10.111, 4.978, 9.508], [9.04, 8.798, 12.19], [6.869, 7.455, 10.234], [4.824, 8.987, 5.134], [7.979, 6.825, 6.699], [5.309, 4.219, 12.469], [4.883, 6.311, 9.017], [0.795, 5.314, 10.599], [10.348, 5.186, 7.935], [2.39, 0.465, 9.502], [8.376, 7.4, 9.655], [9.706, 1.882, 7.655], [1.334, 1.396, 10.25], [2.886, 2.911, 14.583], [8.884, 5.902, 9.991], [5.014, 4.557, 7.45], [5.055, 10.19, 10.482], [10.426, 5.354, 6.319], [1.465, 5.712, 5.867], [1.105, 4.512, 11.984], [2.043, 9.417, 9.136], [2.702, 5.34, 8.145], [9.823, 3.417, 9.7], [10.083, 3.88, 5.763], [0.474, 2.995, 11.884], [9.359, 0.531, 8.489], [7.016, 2.098, 5.64], [4.957, 0.007, 5.741], [5.346, 5.989, 5.191], [6.513, 0.741, 8.11], [1.21, 9.049, 7.773], [5.143, 7.518, 5.801], [9.977, 2.309, 6.109], [4.743, 8.793, 9.655], [8.134, 1.567, 14.537], [0.53, 5.066, 13.403], [9.336, 6.486, 5.824], [7.905, 10.429, 8.128], [3.656, 0.504, 10.476], [2.366, 6.455, 7.018], [0.948, 1.643, 5.774], [5.505, 9.568, 11.884], [6.038, 0.735, 9.663], [7.331, 5.355, 6.888], [8.169, 7.58, 12.828], [8.602, 1.874, 5.3], [4.106, 4.139, 10.16], [1.222, 7.476, 7.563], [6.362, 3.542, 5.24], [3.753, 7.246, 6.664], [2.174, 0.802, 6.454], [5.266, 7.354, 10.125], [5.979, 4.816, 6.169], [10.334, 9.829, 8.048], [5.356, 10.391, 7.339], [4.13, 4.898, 8.766], [1.809, 9.721, 6.426], [1.782, 8.524, 14.903], [4.189, 4.934, 11.608], [3.577, 0.885, 5.633], [9.412, 1.0, 10.075], [4.664, 6.568, 11.511], [7.317, 0.464, 13.651], [8.545, 7.534, 8.019], [6.994, 4.922, 21.898], [0.336, 1.143, 17.748], [1.742, 6.042, 22.195], [5.032, 6.204, 20.162], [0.346, 8.759, 17.708], [8.744, 0.79, 22.196], [8.859, 6.17, 20.076], [6.991, 7.449, 21.706], [2.844, 6.506, 17.816], [3.492, 3.458, 23.295], [3.484, 2.201, 21.712], [5.242, 7.414, 23.658], [1.741, 0.793, 22.196], [7.058, 3.68, 19.196], [5.244, 6.04, 22.19], [3.491, 8.707, 23.293], [1.744, 4.608, 23.725], [6.37, 1.479, 12.775], [1.743, 6.173, 20.081], [-0.011, 7.448, 21.709], [6.917, 7.969, 19.586], [3.375, 7.511, 19.57], [3.464, 1.976, 19.613], [5.245, 4.606, 23.719], [-0.01, 2.199, 21.714], [5.029, 8.218, 18.747], [1.726, -0.312, 18.182], [5.243, 0.79, 22.195], [8.743, 2.163, 23.667], [1.74, 7.415, 23.664], [5.242, 9.854, 23.722], [1.743, 9.856, 23.723], [3.492, -0.324, 21.903], [6.992, 2.198, 21.711], [8.592, 2.807, 17.535], [9.391, 1.647, 16.16], [7.094, 1.409, 18.873], [0.049, 2.049, 19.583], [5.556, 4.83, 18.883], [6.667, 6.163, 14.398], [8.744, 8.38, 18.859], [-0.008, 8.704, 23.294], [6.993, 8.703, 23.292], [8.743, 9.853, 23.723], [6.487, 9.907, 14.576], [3.206, 1.094, 17.817], [4.052, 3.614, 18.658], [-0.025, 7.469, 19.448], [9.725, 7.773, 15.261], [6.993, -0.326, 21.905], [9.014, 8.975, 16.887], [8.658, 4.812, 18.311], [8.741, 7.412, 23.661], [1.531, 4.786, 18.59], [1.714, 0.771, 20.014], [6.994, 3.456, 23.292], [5.287, 1.275, 20.06], [8.741, 4.606, 23.721], [1.847, 3.234, 19.781], [-0.007, 3.455, 23.298], [1.827, 8.724, 19.661], [5.241, 2.166, 23.663], [2.056, 3.901, 16.874], [-0.007, -0.328, 21.904], [-0.006, 4.92, 21.905], [1.741, 2.165, 23.668], [8.744, 6.039, 22.192], [3.484, 7.45, 21.709], [8.825, 1.115, 20.018], [3.491, 4.924, 21.904], [-0.284, 3.932, 19.142], [-0.033, 6.055, 18.007], [8.227, 5.42, 16.319], [6.523, 6.321, 16.246], [-0.306, 10.21, 15.389], [6.976, 6.253, 18.349], [5.194, 5.107, 16.899], [8.271, 10.167, 12.588], [5.992, 8.103, 13.381], [2.715, 4.733, 12.222], [9.182, 8.506, 10.571], [5.977, 3.315, 15.144], [6.609, 3.239, 13.459], [3.127, 9.099, 17.151], [8.221, 0.238, 17.139], [8.963, 5.84, 14.124], [4.254, 2.844, 16.45], [1.572, 4.07, 15.03], [5.814, 1.451, 17.317], [8.202, 4.079, 13.123], [4.718, 7.609, 15.484], [5.475, 9.773, 17.068], [7.111, 8.136, 16.609], [2.93, 7.46, 16.07], [2.306, 5.888, 15.222], [6.721, 9.89, 19.022]]}, "run_times": ["melt and quench of 2 cells with the learned potential PET-MAD, 64 runs (168 atoms): 2,312 to 5,656 s each on 4 vCPUs (AMD EPYC, Intel Xeon).", "r²SCAN relaxation in VASP, 128 runs (168 atoms): 1,260 to 5,704 s each on 16 vCPUs (AMD EPYC, Intel Xeon).", "HSE06 single point in VASP, 4 runs (168 atoms): 2,047 to 4,325 s each on 16 vCPUs (AMD EPYC)."]}